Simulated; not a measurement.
{"formula": "La2Mg4CoIr", "space_group": "Amm2", "property": "magnetic ordering temperature, exchange couplings and magnons", "method": {"name": "r²SCAN linear response, with a classical Monte Carlo", "program": "The DFT code and UppASD 6.0.2"}, "notes": ["The spins are turned slightly, with all the electrons free to relax, and the energy is mapped on E = −Σ J e·e over pairs of unit vectors, so a positive J favours parallel spins.", "The response is on a k-mesh of 324 points, with 172 empty bands and a smearing of 0.1 eV.", "The Curie–Weiss temperature is much rougher than an ordering temperature, and can have the wrong sign where couplings compete.", "A coupling's neighbours are the number of such pairs that an atom of its first site has, on average.", "The values leave out spin–orbit coupling.", "The remaining notes are on the crystal's structure and ground state.", "r²SCAN puts the magnetic metals Cr, Fe and Co too low in energy beside many of their compounds, so one that has been made can seem unstable, most of all where that element is among its competing phases.", "r²SCAN can give a metal moments that are too large, or that the real one lacks, and can choose the wrong order."], "caution": "Some of these results are doubtful; see the notes after them.", "structure": {"cell": {"a": 8.594, "b": 4.158, "c": 10.333}, "sites": [["La", "2a", 0, 0, 0], ["La", "2b", 0.5, 0, 0.1219], ["Mg", "4c", 0.1978, 0, 0.7161], ["Mg", "4c", 0.3075, 0, 0.4012], ["Co", "2a", 0, 0, 0.2847], ["Ir", "2b", 0.5, 0, 0.8302]], "relaxed_in": "r²SCAN", "starting_structure": "a calculated one from the Open Quantum Materials Database"}, "values": {"neel_temperature_K": 154, "mean_field_temperature_K": 281, "curie_weiss_temperature_K": 277, "model_keeps_the_order": true, "magnon_bandwidth_meV": 151, "mean_spins_with_what_they_induce_μB": {"Co": 1.51}, "chief_couplings": [{"pair": "Co–Co", "distance_Å": 4.16, "neighbours": 2, "spins": "parallel", "J_meV": 19.8}, {"pair": "Co–Co", "distance_Å": 5.57, "neighbours": 4, "spins": "parallel", "J_meV": 5.7}, {"pair": "Co–Co", "distance_Å": 8.1, "neighbours": 4, "spins": "parallel", "J_meV": 1.6}, {"pair": "Co–Co", "distance_Å": 10.24, "neighbours": 8, "spins": "opposed", "J_meV": -0.2}, {"pair": "Co–Co", "distance_Å": 10.33, "neighbours": 2, "spins": "parallel", "J_meV": 2.7}]}, "ground_state": {"method": "r²SCAN", "program": "dft", "energy_above_hull_meV_per_atom": 67, "magnetic_order": "antiferromagnetic", "kind_of_order_is_decided_in_this_method": false}, "notes_on_the_results": {"notes": ["In this calculation it is a metal.", "All of one atom's couplings add up to: Co +72.6 meV. In such a sum each counts as positive where it favours this order. The model fades them out between 7 and 14 Å, and each sum is of the faded ones, though the chief couplings are given whole. In the model, parallel spins lie 0.41 meV per spin above this order, with the structure held.", "In the model this order is stable against every small turn, so no spiral, canting or other order lies lower.", "In one direction its order has next to no stiffness, since its layers or chains are hardly coupled or since couplings cancel, and a lone layer or chain of such spins never quite orders. So the Monte Carlo's figure is only an estimate: the temperature at which the order spreads across the finite sample that was simulated, or across one of its layers. Whether and where the real crystal orders would depend on its anisotropy and on quantum fluctuations, which are left out.", "The magnons are from linear spin-wave theory without anisotropy, and a softer mode lies below the long waves, so no speed is given for them. The higher magnons would be broadened by the electrons' spin flips.", "The remaining notes are on the crystal's structure and ground state.", "The magnetic order is undecided, since the lowest states are too close to rank with confidence."]}, "run_times": {"this_property": ["r²SCAN single point (16 atoms, 40 k-points, spin-polarised, light settings): 45 s on 4 vCPUs (AMD EPYC).", "r²SCAN single point with exchange couplings (16 atoms, 324 k-points, spin-polarised): 28 min on 16 vCPUs (AMD EPYC).", "UppASD, classical Heisenberg Monte Carlo temperature scan with the model's ground state and spin waves (2 spins and 58 couplings per cell, supercells of some thousands of spins): 31 s on 16 vCPUs (AMD EPYC).", "Together these used 7.7 vCPU-hours."]}}